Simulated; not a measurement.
{"formula": "Cd2AsBr", "space_group": "I-42d", "property": "electric field gradients and quadrupole couplings", "method": {"name": "r²SCAN+rVV10", "program": "dft", "known_error": "In our tests on 74 crystals, 83 quadrupole couplings of various elements lay typically 10% from the measured ones, and within 25% four times in five, though small ones can be far off."}, "notes": ["The gradients are for atoms at rest. Vzz is the tensor's principal value of largest size. A coupling is the size of eQVzz/h, for the isotope's tabulated quadrupole moment Q (Stone, IAEA, INDC(NDS)-0833, 2021)."], "caution": "The crystal's structure or ground state is in some doubt; see the notes after the results.", "values": {"sites": {"Cd": {"Vzz_1e21_V_per_m2": -22.7, "asymmetry": 0.3}, "As": {"Vzz_1e21_V_per_m2": 0.79, "asymmetry": 0.0, "isotope": "75As", "quadrupole_coupling_size_MHz": 5.94, "highest_NQR_line_MHz": 2.97}, "Br": {"Vzz_1e21_V_per_m2": 0.9, "asymmetry": 0.0, "Vzz_axis": "along c", "isotope": "79Br", "quadrupole_coupling_size_MHz": 6.74, "highest_NQR_line_MHz": 3.37}}}, "structure": {"cell": {"a": 6.155, "c": 12.921}, "sites": [["Cd", "8d", 0.1991, 0.25, 0.125], ["As", "4a", 0, 0, 0], ["Br", "4b", 0, 0, 0.5]], "relaxed_in": "r²SCAN+rVV10", "starting_structure": "a calculated one from the Alexandria database"}, "ground_state": {"method": "r²SCAN+rVV10", "program": "dft", "energy_above_hull_meV_per_atom": 48, "magnetic_order": "none"}, "notes_on_the_results": {"notes": ["By Löwdin's projections, Br's p orbital along the axis of Vzz holds 1.89 electrons, and the two across it 1.89 each on average. These counts move charge from anions to cations, so they compare only between sites with like neighbours, and to about 0.03 electron. In our tests an imbalance of under 0.2 electron followed the gradient poorly.", "The remaining notes are on the crystal's structure and ground state.", "At its size, the gap in r²SCAN+rVV10 is typically 20 to 40% too narrow, by our tests, and can be under half the real one."]}, "run_times": {"this_property": ["r²SCAN+rVV10 single point with electric field gradients (8 atoms, 147 k-points): 36 s on 4 vCPUs (Intel Xeon).", "r²SCAN+rVV10 single point (8 atoms, 147 k-points): 47 s on 4 vCPUs (Intel Xeon).", "Together these used 5.5 vCPU-minutes."]}}